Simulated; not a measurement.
{"formula": "AgGa5", "space_group": "Cmmm", "property": "orbital make-up of the electronic states", "method": {"name": "r²SCAN, with Löwdin's projections of the states", "program": "our DFT code", "known_error": "In our tests on 61 crystals, our DFT code and VASP agreed within 0.05 eV on a centre and 1 point on a share nine times in ten, but another choice of orbitals often changes a share by 10 to 60% of itself, and typically moves a centre by 0.1 eV, or by 0.3 for an early metal's d and 0.7 for a metal's p."}, "notes": ["Our DFT code projects the states on free atoms' orbitals, made orthogonal by Löwdin's method, and our own script averages over energy, so counts and shares are approximate.", "A shell's centre is the mean energy of the middle 80% of its filled states, over all its element's atoms, and its marks are the means around their 10% and 90% points. Its count includes its share of the bonds, so a formally empty shell has one too.", "Energies are from the Fermi level, and states are counted down to −12 eV, or −17 for Ga 4s and Ga 4p. A shell may have gaps between its marks, so its centre is a mean and needn't be a level. Weight in a distant band can pull a mark far out, and the centre too.", "Densities of states are of both spins, and are converged to about 5%, except beside narrow peaks and in dips. Those at the Fermi level are averaged over about 0.1 eV, so beside a steep edge they take in its tail.", "The rest of the states lies in shells that aren't named, such as most elements' outer s, or in no orbital, as between the atoms. Most metals' empty p shells aren't projected on, so their neighbours' counts and shares take in part of that weight."], "caution": "The crystal's structure or ground state is in some doubt; see the notes after the results.", "values": {"filled_shells": {"Ag 4d": {"electrons_per_atom": 9.7, "centre_eV": -5.32, "lower_mark_eV": -6.3, "upper_mark_eV": -3.8}, "Ga 4s": {"electrons_per_atom": 1.2, "centre_eV": -5.34, "lower_mark_eV": -10.0, "upper_mark_eV": -1.0}, "Ga 4p": {"electrons_per_atom": 1.9, "centre_eV": -4.37, "lower_mark_eV": -9.2, "upper_mark_eV": -0.7}}, "states_at_the_fermi_level_per_eV_per_atom": 0.35, "mean_states_per_eV_per_atom_in_ranges_from_the_fermi_level": {"−1.5 to 0 eV": 0.35, "−0.3 to 0 eV": 0.36, "0 to 0.3 eV": 0.34, "0 to 1.5 eV": 0.35}, "shares_at_the_fermi_level_percent": {"Ga 4p": 62, "Ga 4s": 29, "Ag 4d": 3, "the rest": 6}, "states_at_the_fermi_level_per_eV_per_atom_of_its_element": {"Ag 4d": 0.065, "Ga 4s": 0.12, "Ga 4p": 0.26}}, "structure": {"cell": {"a": 4.067, "b": 12.292, "c": 4.224}, "sites": [["Ag", "2a", 0, 0, 0], ["Ga", "2c", 0.5, 0, 0.5], ["Ga", "4i", 0, 0.3351, 0], ["Ga", "4j", 0, 0.1655, 0.5]], "relaxed_in": "r²SCAN", "starting_structure": "a calculated one from the Alexandria database"}, "ground_state": {"method": "r²SCAN", "program": "our DFT code", "energy_above_hull_meV_per_atom": 137, "magnetic_order": "none"}, "notes_on_the_results": {"notes": ["Within 1.5 eV of the Fermi level the density of states, per eV and atom and averaged over about 0.1 eV, is highest (0.41) at −0.65 eV. Within 1.5 eV of the Fermi level it is lowest (0.30) at −1.20 eV.", "The remaining notes are on the crystal's structure and ground state.", "Another structure of this formula, one from Alexandria in space group P4/mmm, lies 10 meV per atom below the crystal."]}, "run_times": {"this_property": ["Our DFT code, r²SCAN single point with density of states (6 atoms, 9×9×9 k-mesh, 4,624-point k-mesh for the density of states): 14 s on 16 vCPUs (AMD EPYC)."]}}